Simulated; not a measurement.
{"formula": "Ru2Sb3As", "space_group": "Pm", "property": "band gap", "method": {"name": "HSE06, without phonons or spin–orbit coupling, but for the values that name the coupling", "program": "dft", "known_error": "In our tests on 13 compounds of Ru, Rh or Os without moments, to which it gave under 2.3 eV, HSE06's gap was always wider than the measured one, by 0.35 eV on average."}, "notes": ["HSE06's band edges were sought on its k-mesh, at points where the ground state's bands lie at or near their edges, and where its own levels pointed to a narrower gap. So a place that symmetry doesn't fix is usually taken from those bands, and is only rough.", "The change that spin–orbit coupling makes to the gap is from HSE06 made self-consistent with it.", "Coordinates of k are in the reciprocal axes of the conventional cell."], "structure": {"cell": {"a": 5.848, "b": 3.167, "c": 6.598, "beta": 91.24}, "sites": [["Ru", "1a", 0, 0, 0], ["Ru", "1b", 0.4784, 0.5, 0.4829], ["Sb", "1a", 0.1669, 0, 0.6357], ["Sb", "1a", 0.8023, 0, 0.3508], ["Sb", "1b", 0.6572, 0.5, 0.8593], ["As", "1b", 0.2995, 0.5, 0.1331]], "relaxed_in": "r²SCAN", "starting_structure": "a calculated one from the Open Quantum Materials Database"}, "values": {"band_gap_eV": 0.42, "gap_type": "indirect", "valence_top_at": "zone-boundary point k = (0.5, 0.5, −0.5)", "conduction_bottom_at": "near k = (0, 0.28, 0)", "least_direct_gap_eV": 0.95, "least_direct_gap_at": "near k = (0.02, 0.26, −0.3)", "band_gap_with_spin_orbit_eV": 0.43, "least_direct_gap_with_spin_orbit_eV": 0.9}, "ground_state": {"method": "r²SCAN", "program": "dft", "energy_above_hull_meV_per_atom": 37, "band_gap_eV": 0.1, "band_gap_with_spin_orbit_eV": 0.1, "magnetic_order": "none"}, "run_times": {"this_property": ["HSE06 single point with band energies, 4 runs (6 atoms): from 11 s (36 k-points, bands at 2 k-points) to 27 s (120 k-points, bands at 7 k-points) on 16 vCPUs (AMD EPYC), summing to 84 s.", "HSE06+SOC single point with band energies (6 atoms, 36 k-points, bands at 2 k-points): 63 s on 16 vCPUs (AMD EPYC).", "Together these used 39 vCPU-minutes."]}}